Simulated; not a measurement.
{"formula": "Rh3Zn2Sn", "space_group": "P-3m1", "property": "electron–phonon coupling and superconductivity", "method": {"name": "Harmonic phonons and their coupling to the electrons by linear response in r²SCAN, without spin–orbit coupling, and then the isotropic Eliashberg equations, with an assumed μ* of 0.13, the conventional value (arXiv:cond-mat/9604124), which we take at the phonons' root mean square energy", "program": "dft", "known_error": "In our tests on 39 superconductors it gave 0.3 to 5.5 times the measured transition temperature, and typically 1.3 times, on 20 its λ was typically 1.5 times the value inferred from experiment, and a few metals that hardly superconduct, or don't, got transitions of up to 12 K."}, "notes": ["The mesh of phonons stands for a supercell 13 Å wide. The electrons' smearing of 0.4 eV, with which the phonons were calculated, can hide a weak charge-density wave. For the sums over the Fermi surface, the phonons and their coupling were interpolated onto a much denser mesh.", "A transition temperature of zero means that none was found down to 0.1 K."], "caution": "Some of these results are doubtful; see the notes after them.", "values": {"electron_phonon_coupling_lambda": 0.07, "lambda_by_the_element_that_moves": {"Rh": 0.04, "Zn": 0.02, "Sn": 0.01}, "three_lowest_branches_share_of_lambda_percent": 35, "most_strongly_coupled_share_of_the_zone_that_gives_half_of_lambda_percent": 29, "superconducting_temperature_K": 0.0, "superconducting_temperature_at_other_mu_star_K": {"0.10": 0, "0.16": 0}, "superconducting_temperature_anisotropic_K": 0.0, "sommerfeld_coefficient_with_phonon_enhancement_mJ_per_K2_per_mol_of_formula_units": 3.9, "states_of_both_spins_at_fermi_level_per_eV_per_atom": 0.26, "plasma_energy_eV": 4.6, "root_mean_square_fermi_speed_1e6_m_per_s": 0.67, "coupling_weighted_logarithmic_mean_phonon_energy_meV": 15, "coupling_weighted_root_mean_square_phonon_energy_meV": 18, "lambda_times_mean_square_phonon_energy_meV2": 23, "phonon_energy_below_which_half_of_lambda_lies_meV": 16, "highest_phonon_energy_meV": 30}, "structure": {"cell": {"a": 4.328, "c": 5.324}, "sites": [["Rh", "1a", 0, 0, 0], ["Rh", "2d", "1/3", "2/3", 0.3332], ["Zn", "2d", "1/3", "2/3", 0.8494], ["Sn", "1b", 0, 0, 0.5]], "relaxed_in": "r²SCAN", "starting_structure": "a guess, made by putting other elements into another crystal's structure, and relaxing or resizing it with learned potentials"}, "ground_state": {"method": "r²SCAN", "program": "dft", "energy_above_hull_meV_per_atom": 0, "magnetic_order": "none"}, "notes_on_the_results": {"notes": ["The density of states is averaged over much less than 0.1 eV, and a mean over that range differs from it.", "With an eighth of the points on the mesh for the Fermi surface, λ comes out 2% higher. The density of states on the mesh for the Fermi surface is 3% below the converged one, so λ is probably about as much too low. The figure that is given for the states at the Fermi level is the converged one, and not the mesh's. The phonons' own mesh wasn't refined. At q = (0.5, 0, 0) and q = (0.5, 0, 0.5) in the reciprocal axes of the cell that is given, where a distortion would double the primitive cell, the phonons are merely interpolated, so an instability there could be missed."]}, "run_times": {"this_property": ["r²SCAN single point, 2 runs (6 atoms): 6 s (135 k-points) and 17 s (1,152 k-points) on 4 vCPUs (Intel Xeon).", "r²SCAN relaxation (6 atoms, 525 k-points, 4 steps): 14 s on 4 vCPUs (Intel Xeon).", "r²SCAN DFPT electron–phonon coupling with its ground state, Boltzmann resistivity and Eliashberg equations (6 atoms, 486 k-points, 18-point q-mesh, 9,216-point fine k- and q-mesh): 23 min on 60 vCPUs (Intel Xeon).", "Together these used 23 vCPU-hours."]}}